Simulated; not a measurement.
{"formula": "Sr3Pt2Ga9", "space_group": "Immm", "property": "orbital make-up of the electronic states", "method": {"name": "r²SCAN, with Löwdin's projections of the states", "program": "our DFT code", "known_error": "In our tests on 61 crystals, our DFT code and VASP agreed within 0.05 eV on a centre and 1 point on a share nine times in ten, but another choice of orbitals often changes a share by 10 to 60% of itself, and typically moves a centre by 0.1 eV, or by 0.3 for an early metal's d and 0.7 for a metal's p."}, "notes": ["Our DFT code projects the states on free atoms' orbitals, made orthogonal by Löwdin's method, and our own script averages over energy, so counts and shares are approximate.", "A shell's centre is the mean energy of the middle 80% of its filled states, over all its element's atoms, and its marks are the means around their 10% and 90% points. Its count includes its share of the bonds, so a formally empty shell has one too.", "Energies are from the Fermi level, and states are counted down to −12 eV, or −17 for Ga 4s and Ga 4p. A shell may have gaps between its marks, so its centre is a mean and needn't be a level. Weight in a distant band can pull a mark far out, and the centre too.", "Densities of states are of both spins, and are converged to about 5%, except beside narrow peaks and in dips. Those at the Fermi level are averaged over about 0.1 eV, so beside a steep edge they take in its tail.", "The rest of the states lies in shells that aren't named, such as most elements' outer s, or in no orbital, as between the atoms. Most metals' empty p shells aren't projected on, so their neighbours' counts and shares take in part of that weight.", "The empty d shell of Sr is projected on for the shares, and not for the counts.", "The d shell of Sr is wide enough to take in part of the neighbours' states, so its weight at the Fermi level can be too high.", "These states are calculated without spin–orbit coupling, which would split Pt 5d."], "values": {"filled_shells": {"Pt 5d": {"electrons_per_atom": 9.0, "centre_eV": -3.6, "lower_mark_eV": -5.4, "upper_mark_eV": -2.0}, "Ga 4s": {"electrons_per_atom": 1.2, "centre_eV": -6.43, "lower_mark_eV": -9.4, "upper_mark_eV": -2.0}, "Ga 4p": {"electrons_per_atom": 2.3, "centre_eV": -3.17, "lower_mark_eV": -7.7, "upper_mark_eV": -0.6}}, "states_at_the_fermi_level_per_eV_per_atom": 0.34, "mean_states_per_eV_per_atom_in_ranges_from_the_fermi_level": {"−1.5 to 0 eV": 0.4, "−0.3 to 0 eV": 0.31, "0 to 0.3 eV": 0.38, "0 to 1.5 eV": 0.34}, "shares_at_the_fermi_level_percent": {"Ga 4p": 51, "Sr 4d": 25, "Pt 5d": 9, "Ga 4s": 9, "the rest": 6}, "states_at_the_fermi_level_per_eV_per_atom_of_its_element": {"Sr 4d": 0.39, "Pt 5d": 0.22, "Ga 4s": 0.047, "Ga 4p": 0.27}}, "structure": {"cell": {"a": 4.36, "b": 10.313, "c": 12.673}, "sites": [["Sr", "2a", 0, 0, 0], ["Sr", "4i", 0, 0, 0.3184], ["Pt", "4h", 0, 0.2369, 0.5], ["Ga", "2d", 0.5, 0, 0.5], ["Ga", "8l", 0, 0.2809, 0.1213], ["Ga", "8l", 0, 0.3613, 0.3268]], "relaxed_in": "r²SCAN", "starting_structure": "a calculated one from the Alexandria database"}, "ground_state": {"method": "r²SCAN", "program": "our DFT code", "energy_above_hull_meV_per_atom": 91, "magnetic_order": "none"}, "notes_on_the_results": {"notes": ["Within 1.5 eV of the Fermi level the density of states, per eV and atom and averaged over about 0.1 eV, is highest (0.60) at −1.30 eV. Within 1.5 eV of the Fermi level it is lowest (0.26) at +0.85 eV."]}, "run_times": {"this_property": ["Our DFT code, r²SCAN single point with density of states, 2 runs (14 atoms, 9×9×9 k-mesh, 16×16×16 k-mesh for the density of states): 65 s to 1.9 min each on 16 vCPUs (AMD EPYC).", "Of these, the runs added for the analysis of the shells (methods run: r²SCAN) used 17 vCPU-minutes.", "Of these, the runs added for the analysis of the Fermi level (methods run: r²SCAN) used 31 vCPU-minutes.", "A calculation may also rest on runs that weren't added for it."]}}